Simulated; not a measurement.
{"formula": "MgZr2Sn", "space_group": "I4/mmm", "property": "optical response and colour of a metal", "method": {"name": "r²SCAN", "program": "dft", "known_error": "In our tests on 21 metals, its reflectance near 633 nm missed the measured one by 4 percentage points in the median, but by 19 to 28 in copper, TiN and AuAl₂, and in an earlier test by 38 in VN."}, "notes": ["The spectrum is that of independent particles, without local fields or spin–orbit coupling. The free electrons' damping isn't calculated, but taken as 0.1 eV. The transitions between bands are smeared by 0.1 eV, and their lifetimes, which would smooth peaks and dips, are left out.", "A reflectance is a flat surface's at normal incidence, and the colour is that of its mirror reflection in daylight. They and ε are means over polarisations. The film is free-standing and has that mean ε, and the sunlight is AM1.5G. The sphere is far smaller than the wavelength, and a value for a range is a mean over photon energy. The dip is the lowest clear local minimum from 390 to 750 nm, and its place is only rough.", "The lowest plasmon is taken as the first energy at which ε₁ rises through zero with an ε₂ under 2, or under 5 if that zero is sharp. The strongest peak of energy loss can lie far higher. Over 8 eV ε₁ often grazes zero, so the plasmon can be many eV wide, and another zero could have counted. Its energy hasn't been tested against measurement."], "structure": {"cell": {"a": 4.363, "c": 9.109}, "sites": [["Mg", "2a", 0, 0, 0], ["Zr", "4d", 0, 0.5, 0.25], ["Sn", "2b", 0, 0, 0.5]], "relaxed_in": "r²SCAN", "starting_structure": "a calculated one from the Alexandria database"}, "values": {"unscreened_plasma_energy_of_free_electrons_eV": 4.0, "least_unscreened_plasma_energy_over_polarisations_eV": 2.42, "polarisation_of_plasmon_and_onset": "across c", "lowest_plasmon_eV": 15.69, "interband_onset_eV": null, "reflectance_percent": {"450 nm": 46, "550 nm": 48, "633 nm": 48, "650 nm": 48}, "permittivity_at_633_nm": {"ε1": 4.7, "ε2": 18}, "dip_in_reflectance": {"wavelength_nm": 440, "reflectance_percent": 46}, "interband_ε2": {"0.5 eV": 34, "0.75 eV": 29, "1 eV": 23, "1.25 eV": 24, "1.5 eV": 21, "2 eV": 18, "3 eV": 17, "5 eV": 10}, "colour_CIELAB": {"L*": 75, "a*": 0, "b*": 2, "C*": 2}, "sunlight_absorbed_by_an_opaque_piece_percent": 47, "daylight_through_a_10_nm_film_percent": 26, "width_of_hyperbolic_range_eV": 0.0, "absorption_of_a_small_sphere_in_water_um2_per_um3": {"400 to 700 nm": 13, "700 to 1350 nm": 6.1}, "mean_interband_ε2_from_800_to_2500_nm": 27}, "ground_state": {"method": "r²SCAN", "program": "dft", "energy_above_hull_meV_per_atom": 66, "magnetic_order": "none"}, "notes_on_the_results": {"notes": ["The free electrons' plasma energy is 4.00 eV (4.6 across c and 2.4 along c). The plasmon is given for light polarised across c, where the crystal conducts best. That polarisation's ε₁ first rises through zero at 1.02 eV, but with an ε₂ of 22 that is too damped to count as a plasmon. The lowest zero that is sharp, or has little loss, is the plasmon at 15.69 eV.", "Up to 8 eV, the mean ε₂ of the transitions between bands has a local peak of 38 at 0.6 eV. For light polarised across c, the ε₂ of the transitions between bands is already over 1 at 0.3 eV, the lowest energy that is looked at, so no onset is given. A clear window, in which it stays under 1 just above the plasmon, is looked for only where the plasmon lies under 5 eV.", "At 633 nm, depending on the polarisation, it reflects 50% across c and 45% along c, a contrast of 5 points.", "The absorption of a small sphere of it in water has no strong, clear peak between 0.5 and 5 eV, but rises to 47 μm² per μm³ by 5 eV. The sphere's plasmon needs ε₁ near −3.5 and a small ε₂.", "From 3.95 eV to 5.19 eV, ε₁ is negative for one polarisation and positive for another, and that is the widest of several such stretches. But to count as hyperbolic it has to be larger in size than ε₂ in both, and no such range is 0.05 eV wide. Within that stretch it comes nearest at 4.48 eV, where ε is −3.4 + 10i across c and 3.5 + 9.0i along c."]}, "run_times": {"this_property": ["r²SCAN single point with independent-particle optics (4 atoms, 800 k-points, 400-point k-mesh for the optics, 61 bands, k·p interpolation between the k-points): 24 s on 4 vCPUs (AMD EPYC)."]}}